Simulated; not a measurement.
{"formula": "BaMg2Au4Zn", "space_group": "R-3m", "property": "electric field gradients and quadrupole couplings", "method": {"name": "r²SCAN", "program": "dft", "known_error": "These runs use's own PAW data, which differ from the ground state's."}, "notes": ["The gradients are for atoms at rest. Vzz is the tensor's principal value of largest size. A coupling is the size of eQVzz/h, for the isotope's tabulated quadrupole moment Q (Stone, IAEA, INDC(NDS)-0833, 2021). A site's number counts its element's sites in the structure's order.", "Spin–orbit coupling is left out, which can move the gradients at and beside Au. In our tests it moved some heavy elements' by next to nothing, and Bi's in Bi₂Se₃ by over half."], "caution": "Some of these results are doubtful; see the notes after them.", "structure": {"cell": {"a": 4.555, "c": 29.017}, "sites": [["Ba", "3a", 0, 0, 0], ["Mg", "6c", 0, 0, 0.231], ["Au", "6c", 0, 0, 0.1348], ["Au", "6c", 0, 0, 0.4085], ["Zn", "3b", 0, 0, 0.5]], "relaxed_in": "r²SCAN", "starting_structure": "a calculated one from the Alexandria database"}, "values": {"sites": {"Ba": {"Vzz_1e21_V_per_m2": -6.26, "asymmetry": 0.0, "isotope": "137Ba", "quadrupole_coupling_size_MHz": 35.7, "highest_NQR_line_MHz": 17.9}, "Mg": {"Vzz_1e21_V_per_m2": 1.29, "asymmetry": 0.0, "isotope": "25Mg", "quadrupole_coupling_size_MHz": 6.21, "highest_NQR_line_MHz": 1.86}, "Au1": {"Vzz_1e21_V_per_m2": 7.91, "asymmetry": 0.0, "Vzz_axis": "along c (towards a neighbouring Mg)", "isotope": "197Au", "quadrupole_coupling_size_MHz": 105, "highest_NQR_line_MHz": 52.3}, "Au2": {"Vzz_1e21_V_per_m2": -0.26, "asymmetry": 0.0, "Vzz_axis": "along c (towards a neighbouring Zn)", "isotope": "197Au", "quadrupole_coupling_size_MHz": 3.45, "highest_NQR_line_MHz": 1.73}, "Zn": {"Vzz_1e21_V_per_m2": 1.75, "asymmetry": 0.0, "isotope": "67Zn", "quadrupole_coupling_size_MHz": 5.16, "highest_NQR_line_MHz": 1.55}}}, "ground_state": {"method": "r²SCAN", "program": "dft", "energy_above_hull_meV_per_atom": 83, "magnetic_order": "none"}, "notes_on_the_results": {"notes": ["At Au2, a coarser mesh of k-points changes the gradient by 13%.", "By Löwdin's projections in the DFT code, Au1's d orbitals hold 9.81 electrons, and dxy + dx²−y² − (dxz + dyz)/2 − dz² is −0.01, with z along the axis of Vzz; Au2's d orbitals hold 9.77 electrons, and dxy + dx²−y² − (dxz + dyz)/2 − dz² is 0.00, with z along the axis of Vzz. These counts move charge from anions to cations, so they compare only between sites with like neighbours, and to about 0.03 electron. A positive imbalance makes Vzz more positive, but uneven p orbitals, which aren't counted, often outweigh it.", "The gradient at Au1 and Au2 is less sure than the known error says. Those of linear gold(I) were 11 to 38% too small, and those of square-planar gold(III) up to 1.9 mm/s off, most of all where the measured one is near zero.", "At Ba, Mg and Zn, a coarser mesh of k-points may change the gradient by up to a quarter, or by 0.04 × 10²¹ V/m² where it is small."]}, "run_times": {"this_property": ["r²SCAN single point with electric field gradients (8 atoms, 2,700 k-points): 75 s on 4 vCPUs (Intel Xeon).", "r²SCAN single point with electric field gradients on a coarser k-mesh as a check (8 atoms, 1,323 k-points): 53 s on 4 vCPUs (Intel Xeon).", "r²SCAN single point (8 atoms, 578 k-points): 25 s on 4 vCPUs (AMD EPYC).", "Together these used 10 vCPU-minutes."]}}